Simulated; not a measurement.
{"formula": "ScIrAl5", "space_group": "P4/mmm", "property": "optical response and colour of a metal", "method": {"name": "r²SCAN", "program": "dft", "known_error": "In our tests on 21 metals, its reflectance near 633 nm missed the measured one by 4 percentage points in the median, but by 19 to 28 in copper, TiN and AuAl₂, and in an earlier test by 38 in VN."}, "notes": ["The spectrum is that of independent particles, without local fields or spin–orbit coupling. The free electrons' damping isn't calculated, but taken as 0.1 eV. The transitions between bands are smeared by 0.1 eV, and their lifetimes, which would smooth peaks and dips, are left out.", "A reflectance is a flat surface's at normal incidence, and the colour is that of its mirror reflection in daylight. They and ε are means over polarisations. The film is free-standing and has that mean ε, and the sunlight is AM1.5G. The sphere is far smaller than the wavelength, and a value for a range is a mean over photon energy.", "The lowest plasmon is taken as the first energy at which ε₁ rises through zero with an ε₂ under 2, or under 5 if that zero is sharp. The strongest peak of energy loss can lie far higher. Over 8 eV ε₁ often grazes zero, so the plasmon can be many eV wide, and another zero could have counted. Its energy hasn't been tested against measurement."], "structure": {"cell": {"a": 4.214, "c": 6.706}, "sites": [["Sc", "1a", 0, 0, 0], ["Ir", "1b", 0, 0, 0.5], ["Al", "1c", 0.5, 0.5, 0], ["Al", "4i", 0, 0.5, 0.2978]], "relaxed_in": "r²SCAN", "starting_structure": "a calculated one from the Open Quantum Materials Database"}, "values": {"unscreened_plasma_energy_of_free_electrons_eV": 4.7, "least_unscreened_plasma_energy_over_polarisations_eV": 3.65, "polarisation_of_plasmon_and_onset": "across c", "lowest_plasmon_eV": 16.79, "interband_onset_eV": null, "reflectance_percent": {"450 nm": 51, "550 nm": 54, "633 nm": 53, "650 nm": 53}, "permittivity_at_633_nm": {"ε1": 2.3, "ε2": 21}, "interband_ε2": {"0.5 eV": 30, "0.75 eV": 25, "1 eV": 19, "1.25 eV": 22, "1.5 eV": 25, "2 eV": 20, "3 eV": 13, "5 eV": 9.4}, "colour_CIELAB": {"L*": 78, "a*": -2, "b*": 2, "C*": 3}, "sunlight_absorbed_by_an_opaque_piece_percent": 44, "daylight_through_a_10_nm_film_percent": 22, "width_of_hyperbolic_range_eV": 0.0, "absorption_of_a_small_sphere_in_water_um2_per_um3": {"400 to 700 nm": 16, "700 to 1350 nm": 5.8}, "mean_interband_ε2_from_800_to_2500_nm": 23}, "ground_state": {"method": "r²SCAN", "program": "dft", "energy_above_hull_meV_per_atom": 7, "magnetic_order": "none"}, "notes_on_the_results": {"notes": ["The free electrons' plasma energy is 4.70 eV (5.1 across c and 3.6 along c). The plasmon is given for light polarised across c, where the crystal conducts best. That polarisation's ε₁ first rises through zero at 1.14 eV, but with an ε₂ of 18 that is too damped to count as a plasmon. The lowest zero that is sharp, or has little loss, is the plasmon at 16.79 eV.", "Up to 8 eV, the mean ε₂ of the transitions between bands has local peaks of 25 at 1.5 eV and 15 at 4.2 eV. For light polarised across c, the ε₂ of the transitions between bands is already over 1 at 0.3 eV, the lowest energy that is looked at, so no onset is given. A clear window, in which it stays under 1 just above the plasmon, is looked for only where the plasmon lies under 5 eV.", "The absorption of a small sphere of it in water has no strong, clear peak between 0.5 and 5 eV, but rises to 55 μm² per μm³ by 5 eV. The sphere's plasmon needs ε₁ near −3.5 and a small ε₂.", "From 3.08 eV to 4.26 eV, ε₁ is negative for one polarisation and positive for another, and that is the widest of several such stretches. But to count as hyperbolic it has to be larger in size than ε₂ in both, and no such range is 0.05 eV wide. Within that stretch it comes nearest at 3.72 eV, where ε is 4.2 + 10i across c and −3.1 + 11i along c."]}, "run_times": {"this_property": ["r²SCAN single point with independent-particle optics (7 atoms, 500 k-points, 69 bands, k·p interpolation between the k-points): 50 s on 4 vCPUs (AMD EPYC)."]}}